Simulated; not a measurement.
{"formula": "BaAu2Al3", "space_group": "Cmcm", "property": "relaxed structure and formation energy", "method": {"name": "r²SCAN", "program": "our DFT code", "known_error": "On alloys and other crystals with few anions or none in our tests, it missed measured formation enthalpies by 0.05 eV per atom and volumes by 1.5% on average. Its competing phases and elements may have used any of our builds. Put on one zero, their energies agreed within 0.13 meV per atom in nine of ten, but about one magnetic run in fifty ended in another state."}, "notes": ["A learned potential took the relaxation's first steps, and DFT finished it. No distortion of lower symmetry was looked for, except any that an order of spins or orbitals brings, so the crystal may be unstable against one.", "The values with spin–orbit coupling rest on a further run, with no atom moved. All the others leave it out. In our tests on six compounds, our DFT code and VASP differed by 0.01 eV per atom on average in the coupling's effect on the formation energy.", "The hull is built from a list of measured and predicted phases of these elements, in the same method. Most of those were relaxed by a learned potential and then loosely by DFT, which in a few left the potential's cell as it was.", "In our tests the cohesive energies of 22 transition metals missed by 0.4 eV per atom on average, and a compound carries its elements' errors in proportion.", "The states at the Fermi level are averaged over about 0.1 eV.", "A label such as Al1 counts that element's sites, in the structure's order.", "The formation energy is relative to bcc Ba, fcc Au and fcc Al.", "Our list of phases has no other structure of this formula, so none was compared."], "structure": {"cell": {"a": 10.957, "b": 8.372, "c": 5.621}, "sites": [["Ba", "4c", 0, 0.1569, 0.25], ["Au", "8e", 0.2982, 0, 0], ["Al", "4c", 0, 0.5807, 0.25], ["Al", "8g", 0.1933, 0.7758, 0.25]], "relaxed_in": "r²SCAN", "before_relaxation": {"source": "a calculated one from the Alexandria database", "space_group": "Cmcm", "cell": {"a": 10.956, "b": 8.428, "c": 5.712}, "sites": [["Ba", "4c", 0, 0.159, 0.25], ["Au", "8e", 0.297, 0, 0], ["Al", "4c", 0, 0.5787, 0.25], ["Al", "8g", 0.1913, 0.7774, 0.25]]}}, "values": {"formation_energy_eV_per_atom": -0.524, "energy_above_hull_meV_per_atom": 86, "cohesive_energy_eV_per_atom": 3.8, "band_gap_eV": 0.0, "states_at_fermi_level_per_eV_per_atom": 0.21, "unenhanced_sommerfeld_coefficient_mJ_per_K2_per_mol_of_atoms": 0.5, "density_g_per_cm3": 7.89, "volume_Å3_per_atom": 21.48, "magnetic_order": "none", "formation_energy_with_spin_orbit_eV_per_atom": -0.547, "band_gap_with_spin_orbit_eV": 0.0, "states_at_fermi_level_with_spin_orbit_per_eV_per_atom": 0.22, "dimensions_of_bonding": 3, "is_polar": false, "nearest_neighbours_Å": {"Au–Al": 2.61, "Al–Al": 2.68, "Ba–Al": 3.5}, "neighbours": {"Ba": "11 Al at 3.50 to 3.83 Å, 8 Au (4 at 3.79 and 4 at 3.89 Å) and 2 Ba at 3.85 Å", "Au": "6 Al (2 at 2.61, 2 at 2.70 and 2 at 2.71 Å), 2 Au at 2.81 Å and 4 Ba (2 at 3.79 and 2 at 3.89 Å)", "Al1": "4 Al (2 at 2.68 and 2 at 3.12 Å), 4 Au at 2.71 Å and 3 Ba (1 at 3.55 and 2 at 3.57 Å)", "Al2": "4 Au (2 at 2.61 and 2 at 2.70 Å), 3 Al (1 at 2.68 and 2 at 3.10 Å) and 4 Ba (1 at 3.50, 2 at 3.56 and 1 at 3.83 Å)"}, "lowest_mixture_of_other_formulas": [{"formula": "BaAu2Al4", "space_group": "Pnma", "share_of_atoms": 0.583, "formation_energy_eV_per_atom": -0.553, "structure_is_from": "Alexandria"}, {"formula": "BaAu2Al2", "space_group": "C2/c", "share_of_atoms": 0.417, "formation_energy_eV_per_atom": -0.689, "structure_is_by_analogy": true}], "energy_above_that_mixture_meV_per_atom": 86}, "notes_on_the_results": {"notes": ["No lower state came from starting with parallel spins.", "Its electrons could fill whole bands, but these overlap the next by at least 1.17 eV."]}, "run_times": {"relaxation_and_ground_state": ["The learned potential PET-MAD, first guess at the structure, which DFT may not use (12 atoms): 21 s on 4 vCPUs (AMD EPYC).", "Our DFT code, r²SCAN single point, 2 runs (12 atoms): 19 s (36 k-points, spin-polarised) and 21 s (175 k-points, light settings) on 4 vCPUs (Intel Xeon).", "Our DFT code, r²SCAN single point, 3 runs (12 atoms): from 5 s (175 k-points, spin-polarised, light settings) to 13 s (360 k-points) on 16 vCPUs, summing to 27 s.", "Our DFT code, r²SCAN relaxation (12 atoms, 180 k-points, 5 steps): 13 s on 16 vCPUs (Intel Xeon).", "Our DFT code, r²SCAN single point with band energies (12 atoms, 192 k-points, bands at 144 k-points): 24 s on 16 vCPUs (Intel Xeon).", "Our DFT code, r²SCAN single point with density of states (12 atoms, 105 k-points, 840-point k-mesh for the density of states): 22 s on 16 vCPUs (Intel Xeon).", "Our DFT code, r²SCAN+SOC single point with density of states (12 atoms, 105 k-points, 840-point k-mesh for the density of states): 19 s on 16 vCPUs (AMD EPYC).", "Together these used 32 vCPU-minutes."]}}